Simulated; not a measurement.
{"formula": "Ba4In2Te2S5", "space_group": "P4/mbm", "property": "lattice thermal conductivity", "of": {"temperature_K": 300}, "method": {"name": "the phonons' Boltzmann equation with three-phonon, four-phonon and isotope scattering, and wave-like tunnelling between branches, on forces from r²SCAN+rVV10", "program": "The DFT code, phono3py 4.13 and FourPhonon 1.3, with our own scripts for the force constants", "known_error": "In our test of r²SCAN near 300 K on 44 crystals that are bonded in three dimensions, it lay typically 13% above single crystals' measured values and 50% above polycrystals', and one in ten was off by a factor of 2."}, "notes": ["The crystal is taken as perfectly ordered, and any mixing of its elements on one kind of site, as in a solid solution, would usually lower the conductivity, and greatly if their masses differ widely.", "The conductivity is a mean over directions, for the perfect lattice as it is at 0 K, whether or not that survives to this temperature.", "The force constants were fitted to the forces in 54 randomly displaced supercells, with Born charges found by perturbation theory with r²SCAN.", "The strongest bonds set the cubic forces' share, which says little of a loosely held atom.", "The carriers' medians are weighted by the heat that each mode carries, and that of the free path needn't be the product of the other two. These medians follow whichever modes still carry the heat, so more scattering can raise them.", "Branches are counted from the lowest at each wavevector.", "The phonons' mesh has 245 wavevectors, and a listed mode's share of the heat is that of all its equivalent wavevectors together. The modes nearest Γ also stand for the longer waves that the mesh misses, so their shares, and those of the lowest frequencies, depend on the mesh.", "Tunnelling between branches is in the conductivity, and is left out of the shares of the heat and of the medians.", "The grains' walls are taken to scatter every phonon. The values by axis within one grain have the bulk crystal's tunnelling.", "An element's sites are numbered in the order in which the structure lists them.", "Wavevectors q are in the reciprocal axes of the conventional cell.", "The values leave out spin–orbit coupling.", "The remaining notes are on the crystal's structure and ground state.", "The gap in r²SCAN+rVV10 is typically 20 to 30% too narrow, by our tests.", "With spin–orbit coupling a gap in r²SCAN+rVV10 is usually too narrow, so it needn't be nearer the real one than the gap without."], "values": {"conductivity_W_per_m_K": 1.4, "conductivity_by_axis_W_per_m_K": {"a": 1.4, "b": 1.4, "c": 1.5}, "isotopically_pure_conductivity_W_per_m_K": 1.4, "conductivity_in_100_nm_grains_W_per_m_K": 1.0, "conductivity_by_axis_within_one_100_nm_grain_W_per_m_K": {"a": 1.0, "b": 1.0, "c": 1.1}, "frequency_below_which_heat_is_carried_in_100_nm_grains_cm-1": {"50%": 39, "90%": 98}, "percent_of_heat_by_the_lowest_three_branches_in_100_nm_grains": 63, "lattice_thermal_diffusivity_mm2_per_s": 1.1, "isochoric_heat_capacity_MJ_per_m3_K": 1.33, "heat_carriers": {"median_free_path_nm": 30, "median_speed_km_per_s": 1.9, "median_lifetime_ps": 14, "percent_of_heat_capacity_that_carries_half_the_heat": 0.83}, "frequency_below_which_heat_is_carried_cm-1": {"50%": 34, "90%": 84}, "percent_of_heat_by_frequency_cm-1": {"0 to 20": 21, "20 to 40": 42, "40 to 60": 23, "60 to 80": 4, "80 to 100": 4, "100 to 120": 2, "over 120": 4}, "percent_of_heat_by_branch": {"1": 19, "2": 26, "3": 27, "4": 4, "5": 6, "6": 0, "7 to 78": 18}, "modes_that_carry_the_most_heat": [{"branch": 3, "at": "q = (1/7, 0, 1/5)", "equivalent_wavevectors": 8, "frequency_cm-1": 29, "speed_km_per_s": 3.3, "lifetime_ps": 20, "percent_of_heat": 4.7}, {"branch": 3, "at": "q = (0, 0, 1/5)", "equivalent_wavevectors": 2, "frequency_cm-1": 24, "speed_km_per_s": 3.8, "lifetime_ps": 48, "percent_of_heat": 4.7}, {"branch": 3, "at": "q = (1/7, 0, 0)", "equivalent_wavevectors": 4, "frequency_cm-1": 20, "speed_km_per_s": 3.3, "lifetime_ps": 32, "percent_of_heat": 4.3}, {"branch": 2, "at": "q = (1/7, 0, 0)", "equivalent_wavevectors": 4, "frequency_cm-1": 12, "speed_km_per_s": 2.1, "lifetime_ps": 76, "percent_of_heat": 4.2}, {"branch": 2, "at": "q = (1/7, 0, 1/5)", "equivalent_wavevectors": 8, "frequency_cm-1": 18, "speed_km_per_s": 2.1, "lifetime_ps": 41, "percent_of_heat": 3.8}, {"branch": 2, "at": "q = (1/7, 1/7, 1/5)", "equivalent_wavevectors": 8, "frequency_cm-1": 22, "speed_km_per_s": 2.0, "lifetime_ps": 36, "percent_of_heat": 2.8}, {"branch": 3, "at": "q = (1/7, 1/7, 1/5)", "equivalent_wavevectors": 8, "frequency_cm-1": 35, "speed_km_per_s": 3.0, "lifetime_ps": 15, "percent_of_heat": 2.7}, {"branch": 3, "at": "q = (1/7, 1/7, 0)", "equivalent_wavevectors": 4, "frequency_cm-1": 29, "speed_km_per_s": 3.3, "lifetime_ps": 24, "percent_of_heat": 2.7}], "heat_capacity_weighted_anharmonic_linewidth_percent_of_frequency": 2.2, "cubic_forces_at_classical_thermal_displacements_percent_of_harmonic": 20, "four_phonon_percent_of_heat_carrying_phonons_scattering": 7, "tunnelling_percent_of_conductivity": 9}, "structure": {"cell": {"a": 8.37, "c": 11.042}, "sites": [["Ba", "4e", 0, 0, 0.2815], ["Ba", "4g", 0.1576, 0.6576, 0], ["In", "4f", 0, 0.5, 0.3396], ["Te", "4h", 0.185, 0.685, 0.5], ["S", "2a", 0, 0, 0], ["S", "8k", 0.3433, 0.8433, 0.1952]], "relaxed_in": "r²SCAN+rVV10", "starting_structure": "a calculated one from the Materials Project"}, "ground_state": {"method": "r²SCAN+rVV10", "program": "dft", "energy_above_hull_meV_per_atom": 0, "magnetic_order": "none"}, "notes_on_the_results": {"notes": ["The conductivity would be 7% higher without four-phonon scattering, and unchanged in the relaxation-time approximation.", "Our own correction for the longest sound waves, which phono3py's mesh samples poorly, gives 13% of the conductivity.", "Tunnelling isn't calculated again for the mean values without four-phonon scattering, with one isotope of each element and in grains, but is held at 0.12 W/(m K).", "By the fitted force constants, the lowest optical mode at Γ is 50 cm⁻¹, moving the atoms mostly perpendicular to c, with 37% of its kinetic energy on Ba (26% on Ba1 and 11% on Ba2), 33% on In and 25% on Te; and the lowest mode of the waves that double the cell, at Z, is 25 cm⁻¹, moving the atoms mostly perpendicular to c, with 65% of its kinetic energy on Ba (35% on Ba2 and 30% on Ba1), 16% on S (12% on S2) and 15% on In. Under 40 cm⁻¹ the fit can be off by tens of cm⁻¹, and can hide a weak instability.", "A separate calculation of its harmonic spectrum, by frozen waves, found no imaginary mode at its own wavevectors."]}, "run_times": {"this_property": ["Drawing of randomly displaced supercells: 2 s on 4 vCPUs (Intel Xeon).", "r²SCAN+rVV10 single point, 58 runs: from 18 s (78 atoms, 4 k-points) to 2.5 min (130 atoms, 2×2×2 k-mesh) on 16 vCPUs, summing to 36 min.", "r²SCAN DFPT permittivity and Born charges with their ground state (26 atoms, 36 k-points, further k-points of its own for the field's response): 39 s on 16 vCPUs (AMD EPYC).", "phono3py and FourPhonon, phonon Boltzmann transport with three-phonon scattering and randomly sampled four-phonon processes, after a fit of force constants to given forces (26 atoms, 245 three-phonon q-points): 3.3 min on 16 vCPUs (AMD EPYC).", "Together these used 11 vCPU-hours."]}}